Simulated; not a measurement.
{"formula": "Na2Nb2(P2O7)3", "space_group": "P6_3/m", "property": "effective masses", "method": {"name": "r²SCAN without spin–orbit coupling or phonons, as the bare bands' conductivity masses, averaged over each edge's carriers at 300 K", "program": "The DFT code and BoltzTraP2 26.3.1", "known_error": "We have no test on bands as narrow as its holes', whose masses depend strongly on the functional, and whose real carriers often hop as small polarons, while in our tests the electrons' masses of 12 semiconductors were 8% off HSE06's."}, "notes": ["A carrier's mass is the harmonic mean over directions.", "The distance to the next band is the least at one k-point, among the states within 0.1 eV of the edge.", "The remaining notes are on the crystal's structure and ground state.", "In a wide-gap oxide of Ti, V, Nb, Ta, Mo or W, the gap in r²SCAN is typically 0 to 15% below the measured edge of absorption, by our tests."], "structure": {"cell": {"a": 9.098, "c": 12.652}, "sites": [["Na", "2a", 0, 0, 0.25], ["Na", "2b", 0, 0, 0], ["Nb", "4f", "1/3", "2/3", 0.0264], ["P", "12i", 0.0223, 0.36, 0.6346], ["O", "6h", 0.4432, 0.3786, 0.25], ["O", "12i", 0.0419, 0.2096, 0.6265], ["O", "12i", 0.1433, 0.5104, 0.5647], ["O", "12i", 0.1612, 0.6771, 0.1134]], "relaxed_in": "r²SCAN", "starting_structure": "a calculated one from the Materials Project"}, "values": {"electron_mass_mₑ": 2.3, "electron_masses_by_direction_mₑ": {"in the ab plane": 2.1, "along c": 3.2}, "electron_density_of_states_mass_mₑ": 2.1, "effective_density_of_conduction_states_at_300_K_per_cm3": 7.9e+19, "conduction_bottom_at": "Γ", "distance_to_the_next_conduction_band_eV": 0.0, "hole_mass_mₑ": 5.0, "hole_masses_by_direction_mₑ": {"in the ab plane": 3.6, "along c": 24}, "hole_density_of_states_mass_mₑ": 5.2, "effective_density_of_valence_states_at_300_K_per_cm3": 2.9e+20, "valence_top_at": "Γ", "distance_to_the_next_valence_band_eV": 0.0}, "ground_state": {"method": "r²SCAN", "program": "dft", "energy_above_hull_meV_per_atom": 0, "magnetic_order": "none"}, "run_times": {"this_property": ["r²SCAN single point with band energies, 5 runs (62 atoms, 18 k-points): from 14 s (bands at 12 k-points) to 2.4 min (bands at 320 k-points) on 16 vCPUs (AMD EPYC), summing to 5.9 min.", "BoltzTraP2, band interpolation and Boltzmann transport (62 atoms, 21 bands, 83 irreducible k-points): 7 s on 4 vCPUs (AMD EPYC).", "Together these used 95 vCPU-minutes."]}}